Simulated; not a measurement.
{"formula": "Sc3Si", "space_group": "P4_2/n", "property": "surface energy and work function", "of": {"face": "(1 1 0)", "termination": "Sc, with Sc at 0.14 Å and Si at 0.41 Å beneath it as cut"}, "method": {"name": "r²SCAN on a slab", "program": "dft", "known_error": "In our r²SCAN tests on four faces of Fe and Ni, work functions were 0.25 to 1.0 eV too low, and Fe's mean surface energy matched measurement; other magnets' are untested."}, "notes": ["The slab was started in the crystal's magnetic order, and no other was tried at the face.", "The surface stress is rough: in our test on one face of a metal, it went from 0.8 to 1.9 N/m with the mesh and the thickness.", "The cut breaks 22.7 Sc–Sc (3.19 to 3.66 Å) and 13.6 Sc–Si (2.77 to 2.87 Å) bonds per nm², for the two new faces together.", "The slab is bare and stoichiometric. A learned potential (PET-OMat) chose its cut and starting positions, from which r²SCAN relaxed it. A reconstruction may have been missed, and no other thickness was tried."], "caution": "Some of these results are doubtful; see the notes after them.", "values": {"surface_energy_J_per_m2": 1.34, "work_function_eV": 3.08, "tensile_surface_stress_averaged_over_directions_N_per_m": 0.8, "outer_atoms_move_out_from_slab_middle_A": {"Sc": -0.14}}, "structure": {"origin_choice": 2, "cell": {"a": 11.06, "c": 5.64}, "sites": [["Sc", "8g", 0.034, 0.5834, 0.2279], ["Sc", "8g", 0.1114, 0.2106, 0.0313], ["Sc", "8g", 0.1344, 0.6651, 0.7147], ["Si", "8g", 0.0484, 0.2006, 0.5341]], "relaxed_in": "r²SCAN", "starting_structure": "a calculated one from the Alexandria database", "slab": {"atoms": 64, "thickness_A": 15.6, "surface_cell": {"a": 5.64, "b": 15.64, "gamma": 90.0}}}, "ground_state": {"method": "r²SCAN", "program": "dft", "energy_above_hull_meV_per_atom": 36, "magnetic_order": "ferromagnetic", "kind_of_order_is_decided_in_this_method": false}, "notes_on_the_results": {"notes": ["The final run, on a finer mesh than the relaxation's, leaves forces of up to 0.08 eV/Å, so the moves are rough.", "The remaining notes are on the crystal's structure and ground state.", "The magnetic order is undecided, since the lowest states are too close to rank with confidence. DFT often gives a metal weak moments that the real one lacks, so this one's may not be real."]}, "run_times": {"this_property": ["The learned potential PET-OMat, first guess at the structure, which DFT may not use (32 atoms): 11 s on 4 vCPUs (AMD EPYC).", "The learned potential PET-OMat, screening and relaxations of candidate slabs, 4 runs (at most 96 atoms): from 46 s (1 face) to 3.5 min (12 faces) on 16 vCPUs, summing to 7.0 min.", "r²SCAN relaxation in a fixed cell (64 atoms, 21 k-points, spin-polarised, cell with vacuum, 5 steps): 15 s on one H100 GPU.", "r²SCAN relaxation in a fixed cell, 3 runs (spin-polarised, cell with vacuum): from 5.7 min (32 atoms, 28 k-points, 6 steps) to 11 min (64 atoms, 16 k-points, 8 steps) on 16 vCPUs, summing to 22 min.", "r²SCAN single point, 7 runs (spin-polarised): from 2.6 min (32 atoms, 300 k-points) to 10 min (64 atoms, 25 k-points, cell with vacuum) on 16 vCPUs, summing to 42 min.", "Together these used 19 vCPU-hours and 15 s of an H100.", "These runs were for 4 cuts of its faces together."]}}